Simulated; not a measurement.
{"formula": "Ca2HfZrN4", "space_group": "P2/m", "property": "lattice thermal conductivity", "of": {"temperature_K": 600}, "method": {"name": "the phonons' Boltzmann equation with three-phonon, four-phonon and isotope scattering, and wave-like tunnelling between branches, on forces from r²SCAN", "program": "The DFT code, phono3py 4.13 and FourPhonon 1.3, with our own scripts for the force constants", "known_error": "In our test of r²SCAN near 300 K on 7 crystals with such strongly damped phonons, it was typically a factor of 1.4 from the measured value, and mostly too low."}, "notes": ["Hf and Zr are ordered here on sites with like surroundings, over which a real sample may mix them at random. The conductivity is the ordered model's. Scattering by disorder is left out, so the disordered alloy's may be several times lower, above all where it mixes unlike masses.", "The conductivity is a mean over directions, for the perfect lattice as it is at 0 K, whether or not that survives to this temperature.", "The force constants were fitted to the forces in 178 randomly displaced supercells, with Born charges found by perturbation theory with r²SCAN.", "The strongest bonds set the cubic forces' share, which says little of a loosely held atom.", "The carriers' medians are weighted by the heat that each mode carries, and that of the free path needn't be the product of the other two. These medians follow whichever modes still carry the heat, so more scattering can raise them.", "Branches are counted from the lowest at each wavevector.", "The phonons' mesh has 1,377 wavevectors, and a listed mode's share of the heat is that of all its equivalent wavevectors together. The modes nearest Γ also stand for the longer waves that the mesh misses, so their shares, and those of the lowest frequencies, depend on the mesh.", "Tunnelling between branches is in the conductivity, and is left out of the shares of the heat and of the medians.", "Wavevectors q are in the reciprocal axes of the conventional cell.", "The values leave out spin–orbit coupling."], "caution": "Some of these results are doubtful; see the notes after them.", "structure": {"cell": {"a": 5.706, "b": 3.294, "c": 5.904, "beta": 108.8}, "sites": [["Ca", "1a", 0, 0, 0], ["Ca", "1e", 0.5, 0.5, 0], ["Hf", "1f", 0, 0.5, 0.5], ["Zr", "1g", 0.5, 0, 0.5], ["N", "2m", 0.236, 0, 0.7137], ["N", "2n", 0.26, 0.5, 0.2859]], "relaxed_in": "r²SCAN", "starting_structure": "a calculated one from the Alexandria database"}, "values": {"conductivity_W_per_m_K": 4.5, "conductivity_by_axis_W_per_m_K": {"a": 4.9, "b": 5.4, "c": 3.4}, "principal_conductivities_W_per_m_K": [3.1, 4.9, 5.4], "isotopically_pure_conductivity_W_per_m_K": 4.5, "conductivity_in_100_nm_grains_W_per_m_K": 3.6, "conductivity_by_axis_within_one_100_nm_grain_W_per_m_K": {"a": 3.9, "b": 4.7, "c": 2.4}, "frequency_below_which_heat_is_carried_in_100_nm_grains_cm-1": {"50%": 152, "90%": 369}, "percent_of_heat_by_the_lowest_three_branches_in_100_nm_grains": 45, "lattice_thermal_diffusivity_mm2_per_s": 1.5, "isochoric_heat_capacity_MJ_per_m3_K": 2.96, "heat_carriers": {"median_free_path_nm": 4.8, "median_speed_km_per_s": 3.7, "median_lifetime_ps": 1.6, "percent_of_heat_capacity_that_carries_half_the_heat": 2.0}, "frequency_below_which_heat_is_carried_cm-1": {"50%": 106, "90%": 328}, "percent_of_heat_by_frequency_cm-1": {"0 to 50": 22, "50 to 100": 27, "100 to 150": 11, "150 to 200": 8, "200 to 250": 12, "250 to 300": 7, "300 to 350": 4, "350 to 400": 4, "400 to 450": 2, "over 450": 3}, "percent_of_heat_by_branch": {"1": 10, "2": 24, "3": 22, "4": 5, "5": 4, "6": 4, "7 to 24": 32}, "modes_that_carry_the_most_heat": [{"branch": 3, "at": "q = (1/9, 0, 0)", "equivalent_wavevectors": 2, "frequency_cm-1": 52, "speed_km_per_s": 7.4, "lifetime_ps": 27, "percent_of_heat": 4.1}, {"branch": 3, "at": "q = (0, 0, 1/9)", "equivalent_wavevectors": 2, "frequency_cm-1": 49, "speed_km_per_s": 7.1, "lifetime_ps": 28, "percent_of_heat": 3.7}, {"branch": 2, "at": "q = (1/9, 0, −1/9)", "equivalent_wavevectors": 2, "frequency_cm-1": 37, "speed_km_per_s": 4.5, "lifetime_ps": 49, "percent_of_heat": 2.8}, {"branch": 2, "at": "q = (0, 1/17, 1/9)", "equivalent_wavevectors": 4, "frequency_cm-1": 42, "speed_km_per_s": 4.4, "lifetime_ps": 27, "percent_of_heat": 2.4}, {"branch": 3, "at": "q = (0, 1/17, 0)", "equivalent_wavevectors": 2, "frequency_cm-1": 46, "speed_km_per_s": 7.4, "lifetime_ps": 17, "percent_of_heat": 2.3}, {"branch": 2, "at": "q = (0, 1/17, 0)", "equivalent_wavevectors": 2, "frequency_cm-1": 28, "speed_km_per_s": 4.4, "lifetime_ps": 31, "percent_of_heat": 1.5}, {"branch": 1, "at": "q = (1/9, 0, −1/9)", "equivalent_wavevectors": 2, "frequency_cm-1": 34, "speed_km_per_s": 4.0, "lifetime_ps": 33, "percent_of_heat": 1.5}, {"branch": 3, "at": "q = (0, 1/17, 1/9)", "equivalent_wavevectors": 4, "frequency_cm-1": 62, "speed_km_per_s": 6.3, "lifetime_ps": 6.7, "percent_of_heat": 1.2}], "heat_capacity_weighted_anharmonic_linewidth_percent_of_frequency": 5.3, "cubic_forces_at_classical_thermal_displacements_percent_of_harmonic": 16, "four_phonon_percent_of_heat_carrying_phonons_scattering": 14, "tunnelling_percent_of_conductivity": 11}, "ground_state": {"method": "r²SCAN", "program": "dft", "energy_above_hull_meV_per_atom": 1, "magnetic_order": "none"}, "notes_on_the_results": {"notes": ["The direction of the lowest principal value lies 5° from the normal to a and b.", "The conductivity would be 17% higher without four-phonon scattering, and 1% lower in the relaxation-time approximation.", "Our own correction for the longest sound waves, which phono3py's mesh samples poorly, gives 11% of the conductivity.", "The grains' walls are taken to scatter every phonon. The conductivity in grains includes 0.52 W/(m K) of tunnelling, which was calculated again with the walls' scattering added to the modes' widths. The values by axis within one grain include tunnelling.", "Tunnelling isn't calculated again for the mean values without four-phonon scattering and with one isotope of each element, but is held at 0.51 W/(m K).", "By the fitted force constants, the lowest optical mode at Γ is 96 cm⁻¹, moving the atoms mostly along b, with 48% of its kinetic energy on Hf and 36% on Zr; and the lowest mode of the waves that double the cell, at q = (0, 0, 1/2), is 68 cm⁻¹, moving the atoms mostly along b, with 81% of its kinetic energy on Hf and 18% on Zr. A mode can be low because its atoms are heavy, so these shares needn't show which atom is held most loosely.", "At 600 K its phonons are strongly damped. Heat then also shifts their frequencies, which is left out, and can change the value by a third or more.", "A separate calculation of its harmonic spectrum, by frozen waves, found no imaginary mode at its own wavevectors.", "The remaining notes are on the crystal's structure and ground state.", "At its size, the gap in r²SCAN is typically 20 to 40% too narrow, by our tests, and can be under half the real one."]}, "run_times": {"this_property": ["Drawing of randomly displaced supercells: 2 s on 4 vCPUs (AMD EPYC).", "r²SCAN single point, 158 runs: from 11 s (24 atoms, 15 k-points) to 42 s (32 atoms, 18 k-points) on 4 vCPUs (AMD EPYC), summing to 60 min.", "r²SCAN single point, 24 runs: from 9 s (40 atoms, 15 k-points) to 19 s (40 atoms, 36 k-points) on 16 vCPUs (AMD EPYC), summing to 4.5 min.", "r²SCAN DFPT permittivity and Born charges with their ground state (8 atoms, 240 k-points, 728-point k-mesh for the density and further k-points of its own for the field's response): 57 s on 16 vCPUs (AMD EPYC).", "phono3py and FourPhonon, phonon Boltzmann transport with three-phonon scattering and randomly sampled four-phonon processes, after a fit of force constants to given forces (8 atoms, 1,377 three-phonon q-points): 6.8 min on 16 vCPUs (AMD EPYC).", "Together these used 7.3 vCPU-hours."]}}